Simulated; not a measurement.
{"formula": "K2Hg3Ge2S8", "space_group": "C2", "property": "lattice thermal conductivity", "of": {"temperature_K": 600}, "method": {"name": "the phonons' Boltzmann equation with three-phonon, four-phonon and isotope scattering, and wave-like tunnelling between branches, on forces from r²SCAN+rVV10", "program": "The DFT code, phono3py 4.13 and FourPhonon 1.3, with our own scripts for the force constants", "known_error": "In our tests near 300 K, some in PBEsol, crystals that were too anharmonic for this method or had imaginary modes came out at 0.3 to 4 times the measured value."}, "notes": ["An element's sites are numbered in the order in which the structure lists them.", "Wavevectors q are in the reciprocal axes of the conventional cell.", "The values leave out spin–orbit coupling.", "The remaining notes are on the crystal's structure and ground state.", "The gap in r²SCAN+rVV10 is typically 20 to 30% too narrow, by our tests."], "caution": "Some of these results are doubtful; see the notes after them.", "structure": {"cell": {"a": 9.722, "b": 8.187, "c": 9.668, "beta": 93.86}, "sites": [["K", "4c", 0.2244, 0, 0.737], ["Hg", "2a", 0, 0.324, 0], ["Hg", "2a", 0, 0.8099, 0], ["Hg", "2b", 0, 0.6384, 0.5], ["Ge", "4c", 0.235, 0.4973, 0.7664], ["S", "4c", 0.0411, 0.3506, 0.7548], ["S", "4c", 0.0761, 0.8428, 0.2424], ["S", "4c", 0.2374, 0.6429, 0.5698], ["S", "4c", 0.2503, 0.1453, 0.0466]], "relaxed_in": "r²SCAN+rVV10", "starting_structure": "a measured one from the Crystallography Open Database"}, "values": {"conductivity_W_per_m_K": null}, "ground_state": {"method": "r²SCAN+rVV10", "program": "dft", "energy_above_hull_meV_per_atom": 0, "magnetic_order": "none"}, "notes_on_the_results": {"notes": ["The conductivity isn't settled, since at 600 K the calculated widths of its phonons are on average 8.2% of their frequencies, and we trust this perturbation theory only up to 8%. Without four-phonon scattering, whose calculated rates are unsure once they are so high, the mean width would be 5.3%. The fitted force constants give no imaginary phonon.", "The solution itself came to 0.49 W/(m K), as a mean over directions. That and the figures below may be far off, and count as no values. In our tests, crystals that were too anharmonic mostly came out at 0.4 to 0.9 times their measured conductivities, but CuI at 4 times. The force constants were fitted to the forces in 142 randomly displaced supercells, with Born charges found by perturbation theory with r²SCAN.", "By direction, the solution came to 0.55 W/(m K) along a, 0.36 along b and 0.55 along c, and its principal values are 0.36, 0.49 and 0.62. The lowest lies along b.", "The heat capacity is 1.58 MJ/(m³ K). In displacements as large as classical thermal motion's, the cubic forces are 28% of the harmonic ones. The strongest bonds set that figure, which says little of a loosely held atom. Over all the modes, most of which carry little heat, the phonons' widths are on average 8.2% of their frequencies, and would be 5.3% without four-phonon scattering. Four-phonon collisions make 24% of the scattering of those that carry the heat.", "Half of the heat is carried by phonons below 22 cm⁻¹, and nine tenths below 91, in a spectrum that reaches 427 and whose widest gap runs from 217 to 266. Half is carried by free paths of over 10 nm, in modes that hold 0.53% of the heat capacity. Half is carried by phonons that are faster than 1.4 km/s, and half by those that live longer than 7.2 ps. These medians follow whichever modes still carry the heat, so more scattering can raise them.", "By frequency, in steps of 20 cm⁻¹ from zero, the shares of the heat are 43, 27, 9, 7, 6, 2 and 2%, with 4% above 140. By branch, counted from the lowest at each wavevector, the first 6 carry 24, 26, 19, 2, 2 and 1%, and the other 39 together 27%.", "These are the 8 modes with the largest shares of the heat on this mesh of 686 wavevectors, each with its number of equivalent wavevectors, its frequency, speed and lifetime, and their joint share: branch 2 at q = (1/7, 0, 0), ×2, 9 cm⁻¹, 1.8 km/s, 49 ps, 2.8%; branch 3 at q = (0, 0, 1/7), ×2, 16 cm⁻¹, 3.2 km/s, 14 ps, 2.6%; branch 2 at q = (0, 1/7, 0), ×2, 9 cm⁻¹, 1.5 km/s, 47 ps, 2.4%; branch 3 at q = (1/7, 1/7, 0), ×4, 22 cm⁻¹, 2.6 km/s, 9.9 ps, 2.4%; branch 3 at q = (1/7, 0, 0), ×2, 14 cm⁻¹, 2.9 km/s, 14 ps, 2.1%; branch 3 at q = (0, 1/7, 0), ×2, 15 cm⁻¹, 2.4 km/s, 16 ps, 2.1%; branch 3 at q = (0, 1/7, 1/7), ×4, 22 cm⁻¹, 2.5 km/s, 8.9 ps, 2.1%; branch 1 at q = (0, 0, 1/7), ×2, 7 cm⁻¹, 1.5 km/s, 48 ps, 2.0%. The modes nearest Γ also stand for the longer waves that the mesh misses, so their shares, and those of the lowest frequencies, depend on the mesh. The four-phonon rates are sampled at random, so the lifetime and share of a mode that is scattered mostly that way can be far off.", "It would be 20% higher without four-phonon scattering, the same with one isotope of each element, and the same by relaxation times, which treat every collision as resisting the flow. Tunnelling between modes gives 41% of it, or 0.20 W/(m K), which is left out of the shares of the heat above. Our own correction for the longest sound waves, which phono3py's mesh samples poorly, gives 9% of the conductivity. In grains of 100 nm, whose walls scatter every phonon, it is 0.44 W/(m K), or 90% as much. That includes 0.20 W/(m K) of tunnelling, which was calculated again with the walls' scattering added to the modes' widths. Of the heat in those grains, tunnelling aside, half is carried below 25 cm⁻¹ and nine tenths below 97, and the lowest three branches carry 62%. With tunnelling, the conductivity within such a grain is 0.50 W/(m K) along a, 0.32 along b and 0.51 along c. Tunnelling isn't calculated again for the mean values without four-phonon scattering and with one isotope of each element, but is held at 0.20 W/(m K).", "By the fitted force constants, the lowest optical mode at Γ is 35 cm⁻¹, moving the atoms mostly along b, with 95% of its kinetic energy on Hg (50% on Hg2 and 45% on Hg1); and the lowest mode of the waves that double the cell, at q = (0, 0, 1/2), is 19 cm⁻¹, moving the atoms mostly along b, with 65% of its kinetic energy on Hg (34% on Hg2 and 30% on Hg1), 19% on S and 12% on Ge. Under 40 cm⁻¹ the fit can be off by tens of cm⁻¹, and can hide a weak instability. A mode can be low because its atoms are heavy, so these shares needn't show which atom is held most loosely.", "At 600 K its phonons are strongly damped. Heat then also shifts their frequencies, which is left out, and can change the value by a third or more.", "A separate calculation of its harmonic spectrum, by frozen waves, found no imaginary mode at its own wavevectors."]}, "run_times": {"this_property": ["Drawing of randomly displaced supercells: 2 s on 4 vCPUs (AMD EPYC).", "r²SCAN+rVV10 single point, 146 runs: from 8 s (45 atoms, 6 k-points) to 40 s (75 atoms, 12 k-points) on 16 vCPUs, summing to 39 min.", "r²SCAN DFPT permittivity and Born charges with their ground state (15 atoms, 48 k-points, further k-points of its own for the field's response): 45 s on 16 vCPUs (AMD EPYC).", "phono3py and FourPhonon, phonon Boltzmann transport with three-phonon scattering and randomly sampled four-phonon processes, after a fit of force constants to given forces (15 atoms, 686 three-phonon q-points): 11 min on 16 vCPUs (AMD EPYC).", "Together these used 14 vCPU-hours."]}}